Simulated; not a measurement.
{"formula": "Mg2NiIn", "space_group": "P6_3/mmc", "property": "orbital make-up of the electronic states", "method": {"name": "r²SCAN, with Löwdin's projections of the states", "program": "our DFT code", "known_error": "In our tests on 61 crystals, our DFT code and VASP agreed within 0.05 eV on a centre and 1 point on a share nine times in ten, but another choice of orbitals often changes a share by 10 to 60% of itself, and typically moves a centre by 0.1 eV, or by 0.3 for an early metal's d and 0.7 for a metal's p."}, "notes": ["Our DFT code projects the states on free atoms' orbitals, made orthogonal by Löwdin's method, and our own script averages over energy, so counts and shares are approximate.", "A shell's centre is the mean energy of the middle 80% of its filled states, over all its element's atoms, and its marks are the means around their 10% and 90% points. Its count includes its share of the bonds, so a formally empty shell has one too.", "Energies are from the Fermi level, and states are counted down to −12 eV, or −17 for In 5s and In 5p. A shell may have gaps between its marks, so its centre is a mean and needn't be a level. Weight in a distant band can pull a mark far out, and the centre too.", "Densities of states are of both spins, and are converged to about 5%, except beside narrow peaks and in dips. Those at the Fermi level are averaged over about 0.1 eV, so beside a steep edge they take in its tail.", "The rest of the states lies in shells that aren't named, such as most elements' outer s, or in no orbital, as between the atoms. Most metals' empty p shells aren't projected on, so their neighbours' counts and shares take in part of that weight.", "These states are calculated without spin–orbit coupling, which would split In 5p."], "values": {"filled_shells": {"Ni 3d": {"electrons_per_atom": 9.0, "centre_eV": -1.52, "lower_mark_eV": -2.4, "upper_mark_eV": -0.8}, "In 5s": {"electrons_per_atom": 1.5, "centre_eV": -5.78, "lower_mark_eV": -7.8, "upper_mark_eV": -2.3}, "In 5p": {"electrons_per_atom": 3.1, "centre_eV": -2.63, "lower_mark_eV": -5.3, "upper_mark_eV": -0.4}}, "states_at_the_fermi_level_per_eV_per_atom": 0.37, "mean_states_per_eV_per_atom_in_ranges_from_the_fermi_level": {"−1.5 to 0 eV": 1.12, "−0.3 to 0 eV": 0.49, "0 to 0.3 eV": 0.3, "0 to 1.5 eV": 0.24}, "shares_at_the_fermi_level_percent": {"In 5p": 42, "Ni 3d": 26, "In 5s": 3, "the rest": 28}, "states_at_the_fermi_level_per_eV_per_atom_of_its_element": {"Ni 3d": 0.39, "In 5s": 0.046, "In 5p": 0.62}}, "structure": {"cell": {"a": 4.485, "c": 8.423}, "sites": [["Mg", "4f", "1/3", "2/3", 0.577], ["Ni", "2c", "1/3", "2/3", 0.25], ["In", "2b", 0, 0, 0.25]], "relaxed_in": "r²SCAN", "starting_structure": "a calculated one from the Open Quantum Materials Database"}, "ground_state": {"method": "r²SCAN", "program": "our DFT code", "energy_above_hull_meV_per_atom": 3, "magnetic_order": "none"}, "notes_on_the_results": {"notes": ["Within 1.5 eV of the Fermi level the density of states, per eV and atom and averaged over about 0.1 eV, is highest (3.53) at −1.40 eV. It stays above half of that from −1.68 to −1.27 eV, which reaches beyond those 1.5 eV. Within 1.5 eV of the Fermi level it is lowest (0.17) at +0.75 eV."]}, "run_times": {"this_property": ["Our DFT code, r²SCAN single point with density of states (8 atoms, 405 k-points, 2,312-point k-mesh for the density of states): 37 s on 4 vCPUs (AMD EPYC)."]}}